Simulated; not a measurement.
{"formula": "PrBr3", "space_group": "P6_3/m", "property": "electronic permittivity and Born charges", "method": {"name": "HSE06 perturbation theory, with the ions held, on the structure from r²SCAN+rVV10", "program": "our DFT code", "known_error": "In our tests of HSE06 on 19 crystals without moments, the electronic permittivity was typically 2% from the measured one, and at worst 35% too low, but no tested crystal had 4f in the core."}, "notes": ["The indices and the reflectance, at normal incidence, hold well below the gap and above the vibrations, and the polarisability is by Clausius and Mossotti's relation. A single permittivity is a mean over directions, and the single index and the reflectance follow from the mean electronic permittivity. The principal indices are listed lowest first, and the birefringence is their spread.", "Tensors have x along a and y in the plane of a and b, and a Born tensor is that of the atom at its site's listed position, with a row for each direction of the field.", "The structure's stability wasn't tested in HSE06.", "The remaining notes are on the crystal's structure and ground state.", "Pr is calculated as trivalent, with its 4f electrons held in the core, so their moment and levels are left out. Its PAW file is pslibrary's, regenerated with an added f projector that was set by agreement with VASP.", "The gap in r²SCAN+rVV10 is usually too narrow, but the 4f levels that are left out, above all Pr's and Tb's, can really lie inside a wide gap, and make the real one narrower still."], "caution": "Some of these results are doubtful; see the notes after them.", "values": {"electronic_permittivity": 4.15, "refractive_index": 2.04, "principal_refractive_indices": [2.009, 2.009, 2.093], "birefringence": 0.084, "reflectance_below_the_gap": 0.117, "electronic_polarisability_Å3_per_formula_unit": 14.8, "electronic_permittivity_tensor": [[4.03, 0, 0], [0, 4.03, 0], [0, 0, 4.38]], "born_charges_e": [{"site": "Pr", "mean": 3.89, "tensor": [[3.63, -0.05, 0], [0.05, 3.63, 0], [0, 0, 4.39]]}, {"site": "Br", "mean": -1.3, "tensor": [[-0.68, 0, 0], [-0.03, -1.74, 0], [0, 0, -1.46]]}]}, "structure": {"cell": {"a": 7.938, "c": 4.435}, "sites": [["Pr", "2c", "1/3", "2/3", 0.25], ["Br", "6h", 0.3842, 0.0859, 0.25]], "relaxed_in": "r²SCAN+rVV10", "starting_structure": "a measured one from the Crystallography Open Database"}, "ground_state": {"method": "r²SCAN+rVV10", "program": "our DFT code", "energy_above_hull_meV_per_atom": 0, "magnetic_order_without_4f_moments": "none"}, "notes_on_the_results": {"notes": ["The field's k-mesh was a little too coarse. So HSE06's response is corrected by two thirds of the change that r²SCAN shows from that mesh to a converged one, since HSE06's electronic permittivity changed by about that share in our tests. Uncorrected, the mean electronic permittivity is 4.11.", "The remaining notes are on the crystal's structure and ground state.", "Only estimates put some other structures of this formula higher, so one may still be lower. They rest partly on a stored DFT result in VASP's r²SCAN, shifted by a fit to the scale of our DFT code's r²SCAN+rVV10, and partly on a structure that a learned potential relaxed, and DFT didn't."]}, "run_times": {"this_property": ["Our DFT code, HSE06 single point (8 atoms, 16 k-points): 15 s on 16 vCPUs (AMD EPYC).", "Our DFT code, HSE06 DFPT permittivity and Born charges with their ground state (8 atoms, 16 k-points): 3.0 min on 16 vCPUs (AMD EPYC).", "Our DFT code, r²SCAN DFPT permittivity and Born charges with their ground state, 2 runs (8 atoms): 38 s (16 k-points) and 64 s (45 k-points, 96-point k-mesh for the field's response in a reduced basis, 288-point k-mesh for the sum of the electric susceptibility) on 4 vCPUs (AMD EPYC).", "Together these used 58 vCPU-minutes."]}}